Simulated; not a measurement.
{"material": "amorphous Zn₇₂Ge₂₈ oxide", "nominal_atomic_percent": {"Ge": 12.28, "O": 56.14, "Zn": 31.58}, "how_its_cells_were_made": "The learned potential PET-MAD-S 1.6 cooled 6 melts of about 98 atoms (starting temperature 3000 to 3500 K) at 66 to 78 K/ps, with its pressure corrected to DFT's, to 45% of their starting temperature, and then to 300 K in a few ps. VASP, in r²SCAN+rVV10 without spin, then relaxed each glass's atoms and volume at 0 K. Springs kept the hot anions from pairing. So fast a quench leaves more disorder than a real glass has, and the composition may really crystallise or unmix.", "cell": "Number 2 of 6. One cell's values scatter about the glass's.", "atoms_in_the_cell": {"Ge": 12, "O": 55, "Zn": 31}, "structure": {"method": "A learned potential's quench, last relaxed in r²SCAN+rVV10 by our DFT code.", "cubic_cell_side_angstrom": 10.743, "positions_angstrom": {"Ge": [[5.71, 9.41, 5.21], [3.59, 0.4, 3.43], [3.67, 3.73, 4.56], [0.87, 4.83, 8.09], [6.41, 4.2, 2.69], [7.24, 2.82, 5.6], [10.02, 2.41, 6.66], [0.96, 10.15, 0.35], [9.34, 5.86, 2.89], [0.74, 2.15, 1.56], [6.32, 1.71, 0.24], [2.96, 8.2, 3.78]], "O": [[8.41, 4.48, 2.39], [2.58, 4.55, 7.64], [4.64, 0.14, 4.79], [9.31, 1.52, 7.95], [0.85, 6.25, 6.86], [1.86, 0.9, 0.77], [9.74, 5.76, 4.59], [4.42, 4.26, 3.04], [0.85, 1.68, 6.3], [8.52, 7.43, 2.6], [5.9, 8.4, 1.14], [9.96, 2.22, 0.67], [10.24, 4.14, 6.98], [3.28, 5.55, 0.06], [1.99, 7.26, 4.83], [6.38, 3.06, 4.12], [5.31, 4.61, 8.91], [2.29, 9.88, 3.73], [0.32, 1.36, 3.1], [6.93, 9.84, 3.97], [5.96, 7.62, 8.99], [4.0, 2.79, 6.08], [10.07, 9.01, 4.85], [7.25, 4.28, 6.64], [6.9, 2.8, 1.49], [10.72, 9.63, 1.69], [1.52, 3.66, 1.6], [3.0, 0.87, 8.07], [6.54, 1.57, 6.57], [0.62, 5.94, 9.5], [4.61, 2.16, 0.08], [5.38, 9.86, 6.9], [0.14, 0.06, 9.66], [4.55, 8.17, 4.57], [5.84, 5.18, 1.19], [8.95, 6.98, 7.44], [9.26, 8.0, 10.25], [0.92, 3.19, 8.94], [3.04, 2.02, 3.69], [6.63, 5.8, 3.57], [4.26, 5.32, 5.59], [8.95, 2.43, 5.26], [6.84, 7.94, 5.69], [1.92, 4.09, 4.65], [6.95, 0.13, 0.6], [7.76, 9.72, 8.57], [4.54, 9.91, 9.93], [4.34, 10.56, 2.01], [3.24, 7.56, 2.19], [7.05, 2.15, 9.45], [10.71, 6.15, 1.82], [0.51, 8.98, 7.84], [3.26, 7.42, 8.16], [2.01, 8.86, 10.6], [8.65, 4.58, 9.74]], "Zn": [[4.51, 6.39, 9.39], [4.62, 0.97, 6.61], [10.5, 7.92, 6.39], [4.5, 8.9, 8.3], [1.37, 10.64, 7.89], [0.18, 10.16, 3.59], [1.53, 7.71, 9.03], [9.24, 6.34, 9.38], [3.53, 0.79, 10.03], [2.31, 2.6, 7.56], [7.15, 4.01, 8.73], [10.26, 2.02, 9.56], [7.29, 7.99, 7.63], [4.59, 4.27, 7.24], [5.7, 6.45, 5.05], [0.88, 5.64, 4.91], [1.29, 5.19, 0.49], [7.46, 0.77, 8.09], [1.22, 2.31, 4.46], [8.33, 8.51, 4.33], [8.81, 5.43, 6.32], [6.65, 6.91, 1.91], [3.93, 8.9, 0.79], [4.54, 4.05, 10.67], [8.61, 3.64, 0.65], [9.96, 7.92, 1.23], [6.59, 9.19, 10.16], [6.28, 10.05, 2.2], [2.85, 6.45, 6.54], [3.95, 5.79, 1.89], [9.6, 9.4, 8.97]]}}, "density": {"method": "The volume that VASP's r²SCAN+rVV10 gave after the learned potential's quench.", "known_error": "It was 4% from the measured density (root mean square) in 45 oxide glasses and dense films.", "g_per_cm3": 5.06}, "thermal_conductivity": {"method": "Calculated by the harmonic theory of Allen and Feldman, in r²SCAN+rVV10 without spin, by our plane-wave PAW DFT code. That relaxed the cell's atoms again at its volume, to 0.003 eV/Å, and found its force constants by perturbation theory, at 500 eV and Γ. They were interpolated to 4×4×4 wavevectors, with the long-ranged forces of the Born charges. A mode's diffusivity sums its couplings to the others by the heat flux, and we gave that sum's delta function a Gaussian's standard deviation of 1 meV, which is four spacings of the lower half of the modes. The modes have Bose–Einstein statistics, and the structure is frozen at every temperature. Anharmonicity, the long free paths of sound waves, any electrons' heat and a film's interfaces are left out.", "known_error": "It usually reads low, and it failed its check on films. For about 55 bulk oxide glasses at room temperature, it gave a median 0.8 of the measured value, and 0.65 to 1.1 for eight in ten. About a quarter of those were measured as diffusivities, which we multiplied by our own heat capacities. For 19 oxide and nitride films the median was 0.8 too, but that range was 0.5 to 1.6, and it predicted the changes between one laboratory's films no better than assuming none. In–Zn and In–Ga–Zn oxides read 0.45 to 0.75, and no oxide of Hf or Zr could be checked. Other temperatures are nearly unchecked, and the cold values can be much lower still, as Si₃N₄'s was at 100 K.", "at_300_k_w_per_m_k": 0.688, "along_x_y_and_z_at_300_k_w_per_m_k": [0.639, 0.745, 0.678], "by_temperature_w_per_m_k": {"100 K": 0.417, "150 K": 0.53, "200 K": 0.604, "250 K": 0.653, "300 K": 0.688, "400 K": 0.729, "500 K": 0.752, "600 K": 0.765}}, "dielectric_response": {"method": "Perturbation theory in r²SCAN+rVV10 by our DFT code, on a shifted 2×2×2 mesh, with the ions' part from the harmonic modes at Γ. One soft mode can dominate that part in a cell.", "known_error": "These weren't themselves checked against measurements. In 356 oxide cells both constants were a median 2% above those of a method in VASP, whose static constant erred by about 25% against measured oxides. That one was 1.6 to 1.8 times too high for five of nine films with much La or Zr, and only 0.4 to 0.6 of the four highest measured constants, those of Nb₂O₅, SrTa₂O₆, LaLuO₃ and a bismuth borate.", "electronic_dielectric_constant": 3.68, "static_dielectric_constant": 11.0, "mean_born_charges_e": {"Ge": 3.38, "O": -1.92, "Zn": 2.09}}, "run_times": ["r²SCAN+rVV10 relaxation, perturbation theory with a field and Allen–Feldman sums in our DFT code (98 atoms): 647 s on 16 vCPUs (AMD EPYC)."]}